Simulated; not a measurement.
{"formula": "Pd6PtAg", "space_group": "Fm-3m", "property": "magnetic moments under pressure", "method": {"name": "r²SCAN, from cells of slightly less and more volume with the shape and atoms relaxed, at 0 K", "program": "dft", "known_error": "In our tests of r²SCAN on three strongly magnetic metals, the net moment's fall with pressure was within 12% of the measured one in two of them, but three times too small in YFe₂, and in 29 crystals whose d ln m/d ln V was 1 or more, another meta-GGA found no magnetic order in half, and typically differed by a factor of two in the rest."}, "notes": ["The values leave out spin–orbit coupling."], "caution": "Some of these results are doubtful; see the notes after them.", "structure": {"cell": {"a": 7.869}, "sites": [["Pd", "24d", 0, 0.25, 0.25], ["Pt", "4a", 0, 0, 0], ["Ag", "4b", 0.5, 0.5, 0.5]], "relaxed_in": "r²SCAN", "starting_structure": "a guess, made by putting other elements into another crystal's structure, and relaxing or resizing it with learned potentials"}, "values": {"log_moment_slope_with_log_volume": null, "hydrostatic_bulk_modulus_GPa": 174}, "ground_state": {"method": "r²SCAN", "program": "dft", "energy_above_hull_meV_per_atom": 0, "magnetic_order": "ferromagnetic", "kind_of_order_is_decided_in_this_method": false}, "notes_on_the_results": {"notes": ["With 2% less and more volume (steps of 0.02 in ln V), and the shape and atoms relaxed, in the same magnetic order, the pressure changes by +3.65 and −3.33 GPa, which is a bulk modulus of 174 GPa.", "The integral of the spin density's size, which is 0.22 μB per atom, changes by −45.29% when squeezed and by +22.23% when stretched. Those make no single slope, as where the spin state changes. The squeezed side alone gives a d ln m/d ln V of 22.64 and the stretched side 11.11, and neither counts as a result.", "The remaining notes are on the crystal's structure and ground state.", "The magnetic order is undecided, since the lowest states are too close to rank with confidence. DFT often gives a metal weak moments that the real one lacks, so this one's may not be real."]}, "run_times": {"this_property": ["r²SCAN relaxation in a fixed cell, 4 runs (8 atoms, 9×9×9 k-mesh, spin-polarised, 1 step): 8 to 12 s each on 16 vCPUs (AMD EPYC), summing to 42 s."]}}